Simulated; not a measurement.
{"formula": "Zn6O(BO3)3(OH)", "space_group": "R3c", "property": "refractive index and optical absorption", "method": {"name": "r²SCAN by independent particles, moved to HSE06's gap, without excitons, local fields, phonons or spin–orbit coupling", "program": "dft", "known_error": "In our tests on 54 crystals with direct gaps over 1.2 eV, it missed the refractive index measured below the gap by 3% on average, while Abbe numbers were about a quarter too high, and absorption near the edge was often only half the measured."}, "notes": ["The remaining notes are on the crystal's structure and ground state.", "The gap in r²SCAN is typically 20 to 30% too narrow, by our tests."], "values": {"refractive_index_at_long_wavelengths": 1.65, "electronic_permittivity": 2.71, "refractive_index_at_589_nm": 1.67, "refractive_index_at_589_nm_by_polarisation": {"across c": 1.65, "along c": 1.7}, "birefringence_at_long_wavelengths": 0.047, "birefringence_at_589_nm": 0.049, "abbe_number": 52, "onset_of_direct_absorption_at_1_per_μm_eV": 4.98, "onset_above_band_gap_eV": 0.22, "onset_of_direct_absorption_at_10_per_μm_eV": 6.08, "direct_absorption_at_589_nm_per_μm": 0, "efficiency_of_an_ideal_solar_cell_0.5_μm_thick_by_direct_absorption_percent": 0.0}, "structure": {"cell": {"a": 8.151, "c": 26.158}, "sites": [["Zn", "18b", 0.0544, 0.4997, 0], ["Zn", "18b", 0.1722, 0.3967, 0.1095], ["H", "6a", 0, 0, 0.3817], ["B", "18b", 0.145, 0.3333, 0.2214], ["O", "6a", 0, 0, 0.341], ["O", "6a", 0, 0, 0.4353], ["O", "18b", -0.0009, 0.3525, 0.3882], ["O", "18b", 0.0186, 0.4038, 0.8427], ["O", "18b", 0.068, 0.3497, 0.2666]], "relaxed_in": "r²SCAN", "starting_structure": "a calculated one from the Materials Project"}, "ground_state": {"method": "r²SCAN", "program": "dft", "energy_above_hull_meV_per_atom": 12, "magnetic_order": "none"}, "notes_on_the_results": {"notes": ["Every transition is moved up by 1.40 eV, which makes the least direct gap 4.85 eV, as in HSE06. The band gap in HSE06 is 4.76 eV, and without phonons nothing is absorbed between the two.", "The transition across r²SCAN's least direct gap, at Γ, is forbidden or nearly so: its Kane energy 2|p|²/m is under 0.01 eV. The first transition at that point whose mean Kane energy is 1 eV or more lies 0.07 eV higher.", "Some polarisation reaches 1 per μm at 4.93 eV, and at 5.23 eV all of them do, a spread of 0.30 eV. By axis, it is first reached at 5.23 eV across c and 4.93 eV along c.", "Up to 12 eV, the mean ε₂, smoothed by 0.1 eV, has a peak of 2.6 at 10.2 eV.", "The onsets share the error of HSE06's gap. In our tests on crystals other than halides to which it gave 4 to 6 eV, HSE06 missed 14 measured band gaps by 0.4 eV on average, nearly always too narrow, and 28 edges of absorption by as much, either way."]}, "run_times": {"this_property": ["HSE06 single point with band energies (42 atoms, 16 k-points, bands at 3 k-points): 93 s on 16 vCPUs (Intel Xeon).", "r²SCAN single point with independent-particle optics (42 atoms, 50 k-points, 262 bands, k·p interpolation between the k-points): 82 s on 4 vCPUs (AMD EPYC).", "r²SCAN single point with independent-particle optics (42 atoms, 50 k-points, 1 k-point for the optics, 63 empty bands): 35 s on 16 vCPUs (Intel Xeon).", "Together these used 40 vCPU-minutes."]}}